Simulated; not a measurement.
{"formula": "MoSeS", "space_group": "P-3m1", "property": "infrared spectrum", "method": {"name": "r²SCAN+rVV10, from the harmonic vibrations at Γ and the Born charges, with the response to a field in r²SCAN", "program": "dft", "known_error": "In our tests of r²SCAN on 200 measured infrared and Raman lines of 41 crystals, half of the frequencies were within 1.6% and nine in ten within 7%, soft ones worst, but no intensity was compared with a measurement."}, "notes": ["By symmetry, the optical modes are 3A1g + 3Eg, seen in Raman spectra alone; and 2A2u + 2Eu, seen in infrared spectra alone.", "The lines are at their harmonic, transverse frequencies. Stability away from Γ wasn't calculated. Intensities are areas, averaged over directions and for a mole of the formula as it's written. A relative one has the largest as 100, and is null where symmetry forbids the line. Brackets give the direction of the field that is absorbed. Only the main shares of the kinetic energy are given. A line with no motion named may still stretch bonds."], "caution": "The crystal's structure or ground state is in some doubt; see the notes after the results.", "values": {"infrared_active_lines": 4, "strongest_line_cm-1": 352, "its_intensity_km_per_mol": 41.7, "total_intensity_km_per_mol": 62.6, "highest_polar_longitudinal_frequency_cm-1": 441, "lines": [{"frequency_cm-1": 21, "symmetry": "Eg", "relative_intensity": null, "raman_active": true, "kinetic_energy": "Mo 47%, Se 38%, S 15%"}, {"frequency_cm-1": 43, "symmetry": "A1g", "relative_intensity": null, "raman_active": true, "kinetic_energy": "Mo 47%, Se 38%"}, {"frequency_cm-1": 207, "symmetry": "Eu (⊥ c)", "relative_intensity": 39, "raman_active": false, "kinetic_energy": "Se 58%, S 28%", "motion": "stretches Mo–Se"}, {"frequency_cm-1": 208, "symmetry": "Eg", "relative_intensity": null, "raman_active": true, "kinetic_energy": "Se 57%, S 27%, Mo 15%", "motion": "stretches Mo–Se"}, {"frequency_cm-1": 293, "symmetry": "A2u (∥ c)", "relative_intensity": 2, "raman_active": false, "kinetic_energy": "Se 60%, Mo 21%, S 19%", "motion": "stretches Mo–Se"}, {"frequency_cm-1": 297, "symmetry": "A1g", "relative_intensity": null, "raman_active": true, "kinetic_energy": "Se 61%, Mo 21%, S 18%", "motion": "stretches Mo–Se"}, {"frequency_cm-1": 352, "symmetry": "Eu (⊥ c)", "relative_intensity": 100, "raman_active": false, "kinetic_energy": "S 57%, Mo 39%", "motion": "stretches Mo–S"}, {"frequency_cm-1": 353, "symmetry": "Eg", "relative_intensity": null, "raman_active": true, "kinetic_energy": "S 57%, Mo 38%", "motion": "stretches Mo–S"}, {"frequency_cm-1": 441, "symmetry": "A2u (∥ c)", "relative_intensity": 10, "raman_active": false, "kinetic_energy": "S 66%, Mo 33%", "motion": "stretches Mo–S"}, {"frequency_cm-1": 446, "symmetry": "A1g", "relative_intensity": null, "raman_active": true, "kinetic_energy": "S 67%, Mo 31%", "motion": "stretches Mo–S"}]}, "structure": {"cell": {"a": 3.241, "c": 12.871}, "sites": [["Mo", "2c", 0, 0, 0.2375], ["Se", "2d", "1/3", "2/3", 0.3688], ["S", "2d", "1/3", "2/3", 0.1193]], "relaxed_in": "r²SCAN+rVV10", "starting_structure": "a calculated one from the Materials Project"}, "ground_state": {"method": "r²SCAN+rVV10", "program": "dft", "energy_above_hull_meV_per_atom": 16, "magnetic_order": "none"}, "notes_on_the_results": {"notes": ["The Born charges, as means over directions and each element's atoms, are −0.99 for Mo, 0.68 for Se and 0.31 for S.", "The remaining notes are on the crystal's structure and ground state.", "At its size, the gap in r²SCAN+rVV10 is typically 20 to 40% too narrow, by our tests, and can be under half the real one."]}, "run_times": {"this_property": ["r²SCAN+rVV10 finite-difference Γ-point phonons with their ground state (6 atoms, 225 k-points): 51 s on 4 vCPUs (Intel Xeon).", "r²SCAN DFPT permittivity and Born charges with their ground state (6 atoms, 225 k-points, 225-point k-mesh for the density and further k-points of its own for the field's response): 40 s on 4 vCPUs (Intel Xeon).", "Together these used 6.1 vCPU-minutes."]}}